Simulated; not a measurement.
{"formula": "Sc6AlAs2Se3", "space_group": "C2/m", "property": "optical response and colour of a metal", "method": {"name": "r²SCAN", "program": "dft", "known_error": "In our tests on 21 metals, its reflectance near 633 nm missed the measured one by 4 percentage points in the median, but by 19 to 28 in copper, TiN and AuAl₂, and in an earlier test by 38 in VN."}, "notes": ["The spectrum is that of independent particles, without local fields or spin–orbit coupling. The free electrons' damping isn't calculated, but taken as 0.1 eV. The transitions between bands are smeared by 0.1 eV, and their lifetimes, which would smooth peaks and dips, are left out.", "A reflectance is a flat surface's at normal incidence, and the colour is that of its mirror reflection in daylight. They and ε are means over polarisations. The film is free-standing and has that mean ε, and the sunlight is AM1.5G. The sphere is far smaller than the wavelength, and a value for a range is a mean over photon energy.", "The lowest plasmon is taken as the first energy at which ε₁ rises through zero with an ε₂ under 2, or under 5 if that zero is sharp. The strongest peak of energy loss can lie far higher. Over 8 eV ε₁ often grazes zero, so the plasmon can be many eV wide, and another zero could have counted. Its energy hasn't been tested against measurement."], "structure": {"cell": {"a": 17.07, "b": 3.821, "c": 7.907, "beta": 104.04}, "sites": [["Sc", "4i", 0.1658, 0, 0.0899], ["Sc", "4i", 0.1715, 0, 0.575], ["Sc", "4i", 0.4987, 0, 0.7459], ["Al", "2a", 0, 0, 0], ["As", "4i", 0.3337, 0, 0.6666], ["Se", "2c", 0, 0, 0.5], ["Se", "4i", 0.3319, 0, 0.1695]], "relaxed_in": "r²SCAN", "starting_structure": "a calculated one from the Alexandria database"}, "values": {"unscreened_plasma_energy_of_free_electrons_eV": 3.15, "least_unscreened_plasma_energy_over_polarisations_eV": 2.94, "polarisation_of_plasmon_and_onset": "in the direction in which the crystal conducts best", "lowest_plasmon_eV": 17.62, "interband_onset_eV": null, "reflectance_percent": {"450 nm": 31, "550 nm": 35, "633 nm": 40, "650 nm": 40}, "permittivity_at_633_nm": {"ε1": 1.8, "ε2": 10}, "interband_ε2": {"0.5 eV": 26, "0.75 eV": 17, "1 eV": 18, "1.25 eV": 15, "1.5 eV": 13, "2 eV": 9.9, "3 eV": 8.6, "5 eV": 8.5}, "colour_CIELAB": {"L*": 66, "a*": 2, "b*": 5, "C*": 6}, "sunlight_absorbed_by_an_opaque_piece_percent": 57, "daylight_through_a_10_nm_film_percent": 45, "width_of_hyperbolic_range_eV": 0.0, "absorption_of_a_small_sphere_in_water_um2_per_um3": {"400 to 700 nm": 18, "700 to 1350 nm": 9.1}, "mean_interband_ε2_from_800_to_2500_nm": 16}, "ground_state": {"method": "r²SCAN", "program": "dft", "energy_above_hull_meV_per_atom": 78, "magnetic_order": "none"}, "notes_on_the_results": {"notes": ["The free electrons' plasma energy is 3.15 eV (3.3 at 48° from a, 3.2 along b and 2.9 at 34° from c). The plasmon is given for light polarised in the direction in which the crystal conducts best. That polarisation's ε₁ first rises through zero at 0.82 eV, but with an ε₂ of 19 that is too damped to count as a plasmon. The lowest zero that is sharp, or has little loss, is the plasmon at 17.62 eV.", "For light polarised in the direction in which the crystal conducts best, the ε₂ of the transitions between bands is already over 1 at 0.3 eV, the lowest energy that is looked at, so no onset is given. A clear window, in which it stays under 1 just above the plasmon, is looked for only where the plasmon lies under 5 eV.", "At 633 nm, depending on the polarisation, the reflectance runs from 37 to 45%, a contrast of 8 points.", "The absorption of a small sphere of it in water has no strong, clear peak between 0.5 and 5 eV, but rises to 43 μm² per μm³ by 5 eV. The sphere's plasmon needs ε₁ near −3.5 and a small ε₂.", "From 5.51 eV to 6.65 eV, ε₁ is negative for one polarisation and positive for another, and that is the widest of several such stretches. But to count as hyperbolic it has to be larger in size than ε₂ in both, and no such range is 0.05 eV wide. Within that stretch it comes nearest at 5.73 eV, where ε is −0.93 + 7.8i along b and 0.85 + 7.0i at 38° from a."]}, "run_times": {"this_property": ["r²SCAN single point with independent-particle optics (12 atoms, 288 k-points, 144-point k-mesh for the optics, 177 bands, k·p interpolation between the k-points): 60 s on 16 vCPUs (AMD EPYC)."]}}